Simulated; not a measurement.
{"formula": "MnAlF5", "space_group": "Cmcm", "property": "magnetic ground state among collinear orders", "method": {"name": "r²SCAN+U (U = 1.7 eV on Mn)", "program": "dft", "known_error": "On oxides and halides with a U in our tests, it told rightly whether a magnet has a net moment or is an antiferromagnet in 158 of 184, missed measured ordered moments by 0.3 μB on average, and gave an order to 10 of 11 that really have none."}, "notes": ["The moments are spins alone, and a site's is that within a sphere whose radius is about 0.4 of its atom's shortest bond.", "In our tests on five chlorides and bromides, the gap in r²SCAN with a U was up to 1.5 eV too narrow. We have tested no fluoride, whose gap may be several eV too narrow."], "caution": "Some of these results are doubtful; see the notes after them.", "values": {"magnetic_order": "antiferromagnetic", "kind_of_order_is_decided_in_this_method": true, "net_moment_μB_per_formula_unit": 0.0, "site_moments_μB": {"Mn": [4.19, -4.19]}, "list_of_orders": [{"order": "the ground state's order (spins opposed in all of the Mn–Mn pairs at 3.59 Å, all at 4.76 Å and half at 5.26 Å)", "energy_meV_per_magnetic_atom": -1.5}, {"order": "spins opposed in all of the Mn–Mn pairs at 3.59 Å, half at 4.76 Å and half at 5.26 Å", "energy_meV_per_magnetic_atom": -1.3}, {"order": "spins opposed in all of the Mn–Mn pairs at 3.59 Å, none at 4.76 Å and half at 5.26 Å", "energy_meV_per_magnetic_atom": -1.2}, {"order": "spins opposed in none of the Mn–Mn pairs at 3.59 Å, all at 4.76 Å and all at 5.26 Å", "energy_meV_per_magnetic_atom": -0.6}, {"order": "parallel spins", "energy_meV_per_magnetic_atom": 0}]}, "structure": {"cell": {"a": 3.59, "b": 9.897, "c": 9.518}, "sites": [["Mn", "4a", 0, 0, 0], ["Al", "4c", 0, 0.2953, 0.25], ["F", "4c", 0, 0.8079, 0.25], ["F", "8f", 0, 0.1713, 0.1165], ["F", "8f", 0, 0.428, 0.1154]], "relaxed_in": "r²SCAN+U (U = 1.7 eV on Mn)", "starting_structure": "a measured one from the Crystallography Open Database"}, "ground_state": {"method": "r²SCAN+U", "program": "dft", "energy_above_hull_meV_per_atom": 12}, "notes_on_the_results": {"notes": ["By their coarse meshes of k-points, the list's energies can be several meV off.", "Spins are opposed in all of the Mn–Mn pairs at 3.59 Å and in all at 4.76 Å. The spins form alternating (112) layers, 2.8 Å apart.", "This is the lowest state found from nine collinear starts. The list's distances and energies, per Mn, are from rougher runs with fewer k-points, on the structure relaxed from parallel spins. With the full k-points, and relaxed only where that promised a gain, this state lies 1.5 meV per Mn below parallel spins. The list leaves out further states, from −0.4 up."]}}